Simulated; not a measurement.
{"formula": "Eu", "space_group": "Im-3m", "property": "relaxed structure and ground state", "method": {"name": "LAK", "program": "VASP 6.6.1", "in_general": "The crystal is relaxed with density functional theory in VASP, a plane-wave PAW code, using LAK, a meta-GGA functional, with spin. DFT starts from a learned potential's guess (PET-MAD or PET-OMat) where that lies near the starting structure, and from the starting structure too where the guess goes far. A few collinear magnetic orders are tried wherever a moment survives, and the relaxation keeps the starting symmetry unless such an order lowers it. All this is at 0 K, for perfectly ordered crystals, without zero-point energy, spin–orbit coupling, a Hubbard U or long-range dispersion forces. VASP gives the energies, forces and stresses, and our own optimiser moves the atoms and the cell, with the stress corrected for the finite cutoff."}, "notes": ["Eu's 4f electrons are in the valence. Functionals often place such levels poorly, and we haven't tested LAK on them."], "structure": {"cell": {"a": 4.476}, "sites": [["Eu", "2a", 0, 0, 0]], "relaxed_in": "LAK", "starting_structure": "a measured one from the Crystallography Open Database", "before_relaxation": {"space_group": "Im-3m", "cell": {"a": 4.551}, "sites": [["Eu", "2a", 0, 0, 0]]}}, "values": {"volume_Å3_per_atom": 44.85, "density_g_per_cm3": 5.63, "formation_energy_eV_per_atom": 0.055, "band_gap_eV": 0.0, "magnetic_order": "ferromagnetic", "net_spin_moment_μB_per_formula_unit": 8.41, "largest_atomic_spin_moment_μB": 7.56}, "measured": ["Measured at 5 K: a = 4.551 Å (Wyckoff, Crystal Structures, volume 1, 1963; COD 9008534). The relaxed volume is 4.9% smaller."], "notes_on_the_results": {"notes": ["Relaxed Eu: space group Im-3m, 1 atom in the primitive cell, 44.85 Å³ per atom, 5.63 g/cm³", "Neighbours: Eu has 14 Eu (8 at 3.88 and 6 at 4.48 Å).", "Formation energy: 0.055 eV per atom, from hcp Eu (space group P6_3/mmc, ferromagnetic in LAK; LAK puts this form 55 meV per atom lower than bcc Eu).", "Magnetism: undecided, since no order with opposed spins converged. The results here are for parallel spins, which make it ferromagnetic, with a net moment of 8.41 μB per formula unit (μ₀M = 2.186 T). The moments within atomic spheres, whose radii are about 0.4 of each atom's shortest bond and so grow with it, are Eu 7.56 μB.", "No other order converged.", "Band gap (LAK): none, so it is a metal. The density of states at the Fermi level, averaged over about 0.1 eV, is 1.42 per eV per atom. Its spin polarisation is 43%, in favour of the majority spin."]}, "run_times": {"this_calculation": ["The learned potential PET-OMat, first guess at the structure, which DFT may not use (1 atom): 11 s on 4 vCPUs (AMD EPYC).", "VASP, LAK single point, 5 runs (spin-polarised, light settings): from 66 s (1 atom, 5×5×5 k-mesh) to 21 min (2 atoms, 500 k-points) on 4 vCPUs (AMD EPYC), summing to 40 min.", "VASP, LAK single point (4 atoms, 432 k-points, spin-polarised, light settings): 5.8 min on 16 vCPUs (AMD EPYC).", "The learned potential PET-OMat, finite-difference Hessian to precondition DFT's relaxation, 2 runs (1 atom): 8 to 9 s each on 4 vCPUs (AMD EPYC).", "VASP, LAK relaxation, 2 runs (1 atom, spin-polarised): 5.8 min (11×11×11 k-mesh, 4 steps) and 11 min (14×14×14 k-mesh, 3 steps) on 4 vCPUs (AMD EPYC).", "VASP, LAK single point, with its SCF unconverged, 4 runs (1 atom, spin-polarised, light settings): from 7.2 min to 11 min (both of those: 12×12×12 k-mesh) on 4 vCPUs (AMD EPYC), summing to 34 min.", "VASP, check of an input that wasn't run, unfinished, 2 runs: 2 s each on 4 vCPUs (AMD EPYC).", "VASP, LAK single point with band energies (1 atom, 14×14×14 k-mesh, bands at 107 k-points, spin-polarised): 8.1 min on 4 vCPUs (AMD EPYC).", "Together these used 8.2 vCPU-hours."]}}